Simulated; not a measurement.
{"formula": "TaBr5", "space_group": "C2/m", "property": "relaxed structure and formation energy", "method": {"name": "r²SCAN+rVV10", "program": "dft", "known_error": "On crystals of molecules or chains in our tests, it missed measured formation enthalpies by 0.07 eV per atom and volumes by 3% on average. Its competing phases and elements may have used any of our builds. Put on one zero, their energies agreed within 0.13 meV per atom in nine of ten, but about one magnetic run in fifty ended in another state."}, "notes": ["A learned potential took the relaxation's first steps, and DFT finished it. No distortion of lower symmetry was looked for, except any that an order of spins or orbitals brings, so the crystal may be unstable against one.", "The values with spin–orbit coupling rest on a further run, with no atom moved. All the others leave it out.", "The hull is built from a list of measured and predicted phases of these elements, in the same method. Most of those were relaxed by a learned potential and then loosely by DFT, which in a few left the potential's cell as it was.", "In our tests the cohesive energies of 22 transition metals missed by 0.4 eV per atom on average, and a compound carries its elements' errors in proportion.", "The cohesive energy is relative to free atoms, and not to free molecules.", "A label such as Ta1 counts that element's sites, in the structure's order.", "The formation energy is relative to bcc Ta and solid Br₂.", "Another structure of this formula may hold other molecules, as an isomer does, and then isn't a form of the same compound.", "In a crystal of molecules, the gap in r²SCAN+rVV10 was typically 35 to 45% narrower than by G₀W₀ in our tests."], "caution": "Some of these results are doubtful; see the notes after them.", "structure": {"cell": {"a": 19.376, "b": 18.675, "c": 6.13, "beta": 90.54}, "sites": [["Ta", "4g", 0, 0.1107, 0], ["Ta", "8j", 0.1668, 0.3893, 0.4869], ["Br", "4i", 0.0525, 0, 0.2326], ["Br", "4i", 0.2808, 0, 0.7426], ["Br", "4i", 0.3857, 0, 0.2843], ["Br", "8j", 0.056, 0.1934, 0.248], ["Br", "8j", 0.0635, 0.4013, 0.2499], ["Br", "8j", 0.1033, 0.0984, 0.7692], ["Br", "8j", 0.1109, 0.307, 0.7332], ["Br", "8j", 0.2228, 0.3068, 0.2417], ["Br", "8j", 0.2297, 0.0984, 0.2765]], "relaxed_in": "r²SCAN+rVV10", "before_relaxation": {"source": "a measured one from the Crystallography Open Database", "space_group": "C2/m", "cell": {"a": 19.433, "b": 18.775, "c": 6.203, "beta": 90.72}, "sites": [["Ta", "4g", 0, 0.1107, 0], ["Ta", "8j", 0.1668, 0.3893, 0.4791], ["Br", "4i", 0.0525, 0, 0.2294], ["Br", "4i", 0.281, 0, 0.7456], ["Br", "4i", 0.3858, 0, 0.2966], ["Br", "8j", 0.0561, 0.1923, 0.2446], ["Br", "8j", 0.0647, 0.4017, 0.2436], ["Br", "8j", 0.1021, 0.0981, 0.7729], ["Br", "8j", 0.1108, 0.308, 0.721], ["Br", "8j", 0.2228, 0.308, 0.2378], ["Br", "8j", 0.231, 0.0981, 0.2857]]}}, "values": {"formation_energy_eV_per_atom": -1.05, "energy_above_hull_meV_per_atom": 0, "cohesive_energy_eV_per_atom": 3.67, "band_gap_eV": 2.2, "gap_is_direct": false, "least_direct_gap_eV": 2.25, "density_g_per_cm3": 5.22, "volume_Å3_per_atom": 30.8, "magnetic_order": "none", "formation_energy_with_spin_orbit_eV_per_atom": -1.047, "band_gap_with_spin_orbit_eV": 2.11, "least_direct_gap_with_spin_orbit_eV": 2.15, "dimensions_of_bonding": 0, "is_polar": false, "nearest_neighbours_Å": {"Ta–Br": 2.42}, "neighbours": {"Ta1 and Ta2": "6 Br at 2.42 to 2.70 Å [TaBr₆ octahedron, uneven bonds, angles 80 to 101°]", "Br1, Br2 and Br3": "2 Ta at 2.70 Å (100° apart)", "Br4, Br5, Br6, Br7, Br8 and Br9": "1 Ta at 2.42 to 2.47 Å"}, "lowest_mixture_of_other_formulas": [{"formula": "TaBr4", "space_group": "C2/m", "share_of_atoms": 0.833, "formation_energy_eV_per_atom": -1.04, "structure_is_by_analogy": true}, {"formula": "Br2", "share_of_atoms": 0.167}], "energy_above_that_mixture_meV_per_atom": -183}, "measured": ["Measured at an unlisted temperature: a = 19.433 Å, b = 18.775 Å, c = 6.203 Å and β = 90.72° (Habermehl et al., Acta Crystallographica E, 2010; COD 2228059). The relaxed volume is 2.0% smaller. In the measured cell, the relaxed fractional coordinates put every atom within 0.08 Å of its measured place.", "Measured on TaBr5 (phase not stated): density 5 g/cm³.", "Measured on TaBr5 (orthorhombic): density 4.99 g/cm³ (directly measured density).", "Measured on TaBr5 (orthorhombic): density 4.989 g/cm³.", "Measured on TaBr5 (phase not stated): formation enthalpy -143 kcal/mol, or -1.034 eV/atom (298 K).", "Measured on TaBr5 (orthorhombic, Pbam): formation enthalpy -598.3 kJ/mol (298 K).", "Measured: volume 31.43 Å³/atom (293 K, diffraction)."], "notes_on_the_results": {"notes": ["Through its 6 Br, each Ta shares an edge with 1 Ta.", "The strongest bonds, judged by their lengths, form separate Ta₂Br₁₀ groups, and the shortest contact between those is Br–Br at 3.75 Å.", "Another structure of this formula, one from the Materials Project in space group Pnma, is level with the crystal, and has nearly the same volume.", "The relaxed crystal is itself among the listed phases, one from the Materials Project, and the Materials Project or the COD lists a sample in its space group.", "No moments survive from a start with parallel spins.", "The band gap is indirect, from Γ to the zone-boundary point k = (1, 0, 0). The least direct gap lies at a point near k = (0, 0, 0.14). Here k is in the reciprocal axes of the conventional cell."]}, "run_times": {"relaxation_and_ground_state": ["The learned potential PET-MAD, first guess at the structure, which DFT may not use (36 atoms): 12 s on 4 vCPUs (Intel Xeon).", "r²SCAN+rVV10 single point, 2 runs (36 atoms, 8 k-points): 43 s (spin-polarised) and 45 s on 4 vCPUs (Intel Xeon).", "r²SCAN+rVV10 relaxation, 2 runs (36 atoms): 12 s (8 k-points, 6 steps) and 22 s (40 k-points, 2 steps) on 16 vCPUs.", "r²SCAN+rVV10 single point with band energies (36 atoms, 8 k-points, bands at 56 k-points): 42 s on 16 vCPUs (AMD EPYC).", "r²SCAN+rVV10 single point with band energies (36 atoms, 8 k-points, bands at 29 k-points): 3 s on one H100 GPU.", "r²SCAN+rVV10+SOC single point with band energies (36 atoms, 8 k-points, bands at 13 k-points): 16 s on 16 vCPUs (AMD EPYC 9R45).", "Together these used 31 vCPU-minutes and 3 s of an H100."]}}